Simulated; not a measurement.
{"formula": "BaSr3F8", "space_group": "Pm-3m", "property": "phonon spectrum", "method": {"name": "harmonic phonons by finite displacements in r²SCAN", "program": "The DFT code for the forces and phonopy 4.13 for the interpolation, with our own scripts for the force constants and sums", "known_error": "In our tests of r²SCAN on insulators without moments, the highest optical frequency at Γ, without any longitudinal shift, was typically 1.3% from the measured one (91 crystals) and the entropy at 298 K 1.2% (62), with nine in ten within about 6 and 4%, but one soft polar mode was 30% too low."}, "notes": ["The force constants are from frozen waves at 6 distinct wavevectors, on a superlattice that is at least 20 Å across.", "The LO–TO splitting is from Born charges and ε∞ found by perturbation theory with r²SCAN.", "The optical frequencies at Γ are without the shift of the longitudinal modes.", "The sums over the modes are given whether or not the crystal survives to each temperature, and leave out anharmonicity and thermal expansion.", "An instability between the calculated wavevectors could be missed, as could a weak one to a uniform strain.", "The Debye temperature is that of a Debye spectrum with the same mean frequency, and can lie far from the usual one, which rests on the sound waves.", "The dispersion's lines are in the reciprocal axes of the conventional cell, and run from Γ up to the wave that doubles the primitive cell. A point with * is interpolated, which is least sure for the lowest branches, and can make a real mode imaginary. At ζ = 0 the longitudinal modes have their shift for that direction.", "The remaining notes are on the crystal's structure and ground state.", "The gap of a halide in r²SCAN is typically 25 to 35% too narrow, by our tests."], "values": {"has_imaginary_modes": false, "highest_frequency_cm-1": 375, "optical_frequencies_at_gamma_cm-1": [109, 109, 109, 126, 126, 126, 143, 143, 175, 175, 175, 177, 194, 194, 194, 197, 197, 197, 208, 208, 208, 268, 268, 268, 277, 277, 277, 279, 279, 279, 339, 339, 357], "highest_longitudinal_frequency_at_gamma_cm-1": 375, "frequencies_at_zone_boundary_cm-1": {"X": [68, 68, 78, 78, 111, 131, 135, 137, 151, 151, 151, 165, 165, 168, 175, 183, 197, 197, 201, 201, 222, 224, 224, 242, 248, 248, 273, 273, 281, 281, 284, 292, 324, 333, 361, 366], "R": [76, 76, 76, 90, 90, 90, 93, 93, 178, 178, 178, 184, 215, 215, 215, 223, 223, 239, 239, 242, 242, 242, 250, 250, 250, 252, 252, 252, 256, 256, 256, 294, 308, 308, 308, 310], "M": [84, 84, 94, 95, 95, 116, 119, 119, 152, 152, 161, 163, 182, 192, 192, 193, 214, 220, 220, 222, 223, 241, 246, 246, 246, 250, 250, 253, 274, 275, 275, 296, 327, 327, 336, 337]}, "dispersion_cm-1": {"(ζ, 0, 0)": {"ζ = 0": [0, 0, 0, 109, 109, 109, 126, 126, 126, 143, 143, 175, 175, 175, 177, 194, 194, 194, 197, 197, 197, 208, 208, 268, 268, 268, 277, 277, 277, 277, 279, 279, 339, 339, 357, 375], "ζ = 1/4*": [37, 37, 70, 102, 102, 113, 129, 132, 132, 147, 160, 172, 178, 182, 182, 187, 187, 188, 196, 205, 205, 207, 207, 263, 263, 265, 275, 275, 275, 280, 280, 284, 333, 339, 356, 371], "ζ = 1/2": [68, 68, 78, 78, 111, 131, 135, 137, 151, 151, 151, 165, 165, 168, 175, 183, 197, 197, 201, 201, 222, 224, 224, 242, 248, 248, 273, 273, 281, 281, 284, 292, 324, 333, 361, 366]}, "(ζ, ζ, 0)": {"ζ = 0": [0, 0, 0, 109, 109, 109, 126, 126, 126, 143, 143, 175, 175, 175, 177, 194, 194, 194, 197, 197, 197, 208, 208, 268, 268, 268, 277, 277, 277, 277, 279, 279, 339, 339, 357, 375], "ζ = 1/4": [52, 53, 92, 105, 106, 108, 115, 123, 149, 154, 170, 174, 174, 177, 184, 185, 197, 197, 203, 204, 205, 215, 217, 259, 263, 264, 267, 273, 273, 275, 279, 287, 330, 336, 350, 361], "ζ = 1/2": [84, 84, 94, 95, 95, 116, 119, 119, 152, 152, 161, 163, 182, 192, 192, 193, 214, 220, 220, 222, 223, 241, 246, 246, 246, 250, 250, 253, 274, 275, 275, 296, 327, 327, 336, 337]}, "(ζ, ζ, ζ)": {"ζ = 0": [0, 0, 0, 109, 109, 109, 126, 126, 126, 143, 143, 175, 175, 175, 177, 194, 194, 194, 197, 197, 197, 208, 208, 268, 268, 268, 277, 277, 277, 277, 279, 279, 339, 339, 357, 375], "ζ = 1/4*": [60, 60, 98, 98, 105, 106, 123, 130, 130, 165, 165, 175, 183, 183, 195, 195, 195, 208, 212, 212, 216, 216, 216, 261, 264, 265, 265, 268, 268, 276, 276, 285, 329, 329, 342, 351], "ζ = 1/2": [76, 76, 76, 90, 90, 90, 93, 93, 178, 178, 178, 184, 215, 215, 215, 223, 223, 239, 239, 242, 242, 242, 250, 250, 250, 252, 252, 252, 256, 256, 256, 294, 308, 308, 308, 310]}}, "density_of_states": {"bin_width_cm-1": 20, "percent_of_modes": [0, 0, 1, 4, 6, 7, 4, 5, 8, 10, 12, 6, 8, 14, 3, 1, 6, 3, 1]}, "mean_frequency_cm-1": 206, "mean_frequency_by_element_cm-1": {"Ba": 119, "Sr": 143, "F": 241}, "debye_temperature_of_the_mean_frequency_K": 395, "widest_gap_cm-1": 12, "branch_groups": [{"branches": 32, "range_cm-1": [0, 296], "kinetic_energy_percent": {"F": 64, "Sr": 27}}, {"branches": 4, "range_cm-1": [308, 375], "kinetic_energy_percent": {"F": 92}}], "zero_point_energy_meV_per_atom": 38.3, "vibrational_free_energy_meV_per_atom": {"50 K": 38, "100 K": 36, "200 K": 21, "298 K": -4, "600 K": -122, "1000 K": -337}, "vibrational_entropy_J_per_K_mol_atoms": {"50 K": 2.0, "100 K": 7.9, "200 K": 19.8, "298 K": 28.5, "600 K": 45.1, "1000 K": 57.6}, "isochoric_heat_capacity_J_per_K_mol_atoms": {"50 K": 4.6, "100 K": 13.0, "200 K": 20.5, "298 K": 22.8, "600 K": 24.4, "1000 K": 24.7}, "isochoric_specific_heat_at_298_K_J_per_g_K": 0.495, "mean_on_site_force_constant_N_per_m": {"Ba": 143, "Sr": 122, "F": 69}, "rms_displacement_along_one_axis_at_298_K_Å": {"Ba": 0.084, "Sr": 0.085, "F": 0.104}, "rms_displacement_along_one_axis_at_0_K_Å": {"Ba": 0.036, "Sr": 0.04, "F": 0.064}}, "structure": {"cell": {"a": 5.894}, "sites": [["Ba", "1a", 0, 0, 0], ["Sr", "3c", 0, 0.5, 0.5], ["F", "8g", 0.2574, 0.2574, 0.2574]], "relaxed_in": "r²SCAN", "starting_structure": "a calculated one from the Alexandria database"}, "ground_state": {"method": "r²SCAN", "program": "dft", "energy_above_hull_meV_per_atom": 14, "magnetic_order": "none"}, "notes_on_the_results": {"notes": ["The zone's boundary is listed only where a wave doubles the cell. The softest mode there has 53% of its kinetic energy on Ba, 26% on Sr and 21% on F, and moves the atoms mostly across the wavevector. Ba moves furthest."]}, "run_times": {"this_property": ["r²SCAN single point, 5 runs (12 atoms, 4×4×4 k-mesh): 9 to 16 s each on 4 vCPUs (AMD EPYC), summing to 70 s.", "r²SCAN single point, 21 runs: from 9 s (24 atoms, 32 k-points) to 21 s (48 atoms, 16 k-points) on 16 vCPUs (AMD EPYC), summing to 5.1 min.", "r²SCAN DFPT permittivity and Born charges with their ground state (12 atoms, 54 k-points, further k-points of its own for the field's response): 18 s on 4 vCPUs (AMD EPYC).", "phonopy, phonon spectrum and thermal properties from given force constants (12 atoms): 2 s on 4 vCPUs (AMD EPYC).", "phonopy, phonon density of states from given force constants (12 atoms): 2 s on 4 vCPUs (AMD EPYC).", "phonopy, phonon dispersion from given force constants (12 atoms): 2 s on 4 vCPUs (AMD EPYC).", "Together these used 88 vCPU-minutes."]}}